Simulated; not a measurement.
{"formula": "Na2BaSiS4", "space_group": "I-42m", "property": "spin–orbit splittings at the band edges", "method": {"name": "r²SCAN with spin–orbit coupling", "program": "dft", "known_error": "In our tests on 11 semiconductors with no atom heavier than tellurium, r²SCAN's split-off energies were typically 5% under the measured ones (in Carrier and Wei, arXiv:cond-mat/0403409), while its gaps are usually too narrow, and its spin splittings have had only one test against measurement (Sakano et al., arXiv:1205.3005)."}, "notes": ["The bands, and so the gap, were made self-consistent with spin–orbit coupling, with no atom moved.", "Coordinates of k are in the reciprocal axes of the conventional cell.", "The remaining notes are on the crystal's structure and ground state.", "The gap in r²SCAN+rVV10 is typically 20 to 30% too narrow, by our tests."], "structure": {"cell": {"a": 7.031, "c": 7.829}, "sites": [["Na", "4d", 0, 0.5, 0.25], ["Ba", "2a", 0, 0, 0], ["Si", "2b", 0, 0, 0.5], ["S", "8i", 0.1787, 0.1787, 0.3486]], "relaxed_in": "r²SCAN+rVV10", "starting_structure": "a calculated one, made by putting other elements into a structure from the Materials Project or the Crystallography Open Database and relaxing it with the learned potential PET-OMat"}, "values": {"r²SCAN_gap_without_the_coupling_eV": 3.35, "r²SCAN_gap_with_the_coupling_eV": 3.35, "valence_top_at": "zone-boundary point k = (0, 0, 1)", "conduction_bottom_at": "zone-boundary point k = (0, 0, 1)", "valence_spin_splitting_meV": 0, "valence_spin_splitting_coefficient_α_eV_Å": "under 0.05", "conduction_spin_splitting_meV": 0, "conduction_spin_splitting_coefficient_α_eV_Å": "under 0.05"}, "ground_state": {"method": "r²SCAN+rVV10", "program": "dft", "energy_above_hull_meV_per_atom": 14, "magnetic_order": "none"}, "notes_on_the_results": {"notes": ["Without the coupling, the valence edge at the zone-boundary point k = (0, 0, 1) has three levels within 269 meV. With it, the second pair of levels there lies 257 meV lower than the first, and the third 284 meV lower. The closest fit to one threefold level has a split-off energy of 39 meV. That doesn't count as a value, since unrelated levels can fit so small an energy by chance.", "Without the coupling, the conduction edge isn't a threefold level that lies clear of the other bands, so it gets no split-off energy.", "Spins at the valence edge: the band's two branches lie within 1 meV of each other. Near the zone-boundary point k = (0, 0, 1) they have no splitting that is linear in k, or one with a coefficient under 0.05 eV Å. The fit gives about 0.008, which is too small to be resolved here.", "Spins at the conduction edge: the band's two branches lie within 1 meV of each other. Near the zone-boundary point k = (0, 0, 1) they have no splitting that is linear in k, or one with a coefficient under 0.05 eV Å."]}, "run_times": {"this_property": ["r²SCAN single point, 2 runs (8 atoms): 8 s (75 k-points) and 9 s (192 k-points) on 4 vCPUs (Intel Xeon).", "r²SCAN single point with band energies, 3 runs (8 atoms, 75 k-points): from 11 s (bands at 15 k-points) to 20 s (bands at 59 k-points) on 4 vCPUs (Intel Xeon), summing to 43 s.", "r²SCAN+SOC single point with band energies (8 atoms, 75 k-points, with a search for the band edges over many further k-points): 25 s on 16 vCPUs (Intel Xeon).", "Together these used 11 vCPU-minutes."]}}